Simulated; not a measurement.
{"material": "amorphous Si₆₂Ba₁₅Al₁₄Ca₉ oxynitride with 15% N", "family": "silicate glasses and oxynitrides", "design": {"base": "Si", "second": "Al", "second_percent": 14, "third": "Ba", "third_percent": 15, "fourth": "Ca", "fourth_percent": 9, "nitrogen": 15}, "nominal_atomic_percent": {"Al": 5.44, "Ba": 5.83, "Ca": 3.5, "N": 9.17, "O": 51.95, "Si": 24.1}, "method": "The learned potential PET-MAD-S 1.6 cooled 6 melts of about 100 atoms (starting temperature 3800 to 4400 K) at 84 to 96 K/ps, with its pressure corrected to DFT's, to 45% of their starting temperature, and then to 300 K in a few ps. r²SCAN+rVV10 then relaxed each glass's atoms and volume at 0 K. Springs kept the hot anions from pairing. So fast a quench leaves more disorder than a real glass has, and the composition may really crystallise or unmix. VASP then calculated the cells in r²SCAN+rVV10 at one k-point, without spin. A cell counts as relaxed if no force is over 0.15 eV/Å. A learned potential proposes how the ions follow a strain or a field, and directions in which it slides are pinned. That can leave one cell's modulus a fifth too high. The moduli are Voigt's averages, an upper bound. Neighbours are counted within 1.32 times the cation's usual distance to its three nearest anions, and their means are over the cations. The mean bond length averages each kind of bond's median. The formation energy is from the elements' crystals and molecules, whose runs had their own cutoff and k-meshes, with no correction. The electrons' responses are plain r²SCAN's. The spectrum is of independent electrons on a finer mesh, with the empty bands raised by HSE06's shift. Tauc's line is fitted where α is 30,000 to 200,000 per cm, and no gap is given where it ends well below the cells' lowest transitions. The index is at 633 nm, from ε∞ in a finite field, with that spectrum's dispersion.", "check_against_measurements": {"summary": "Against measurements on dense films and bulk glasses of oxides and oxynitrides, this method's mean error, and its root-mean-square error in a change, were: density 1% low and 5% (45 cases); Young's modulus 18% low and 21% (29 cases); index 1% high and 3% (34 cases); dielectric constant κ 3% low and 37% (76 cases); Tauc gap 13% low and 23% (31 cases, and 1 with no value). Over amorphous materials of all sorts, they were 1% high and 2% for 50 bond lengths, and 1% high and 13% for 53 coordination numbers. No formation energy or thermal conductivity was compared.", "properties": {"density": {"bar": "met", "least_change_taken_as_resolved": "12%"}, "Young's modulus": {"bar": "missed, with an error in a change of 21% (23% among films), against a bar of 11% and 64% for predicting no change", "least_change_taken_as_resolved": "26%"}, "refractive index": {"bar": "missed, with an error in a change of 4.1% among films, against a bar of 3.5% and 19% for predicting no change", "least_change_taken_as_resolved": "7%"}, "dielectric constant κ": {"bar": "missed, with an error in a change of 37% (45% among films), against a bar of 15% and 90% for predicting no change", "least_change_taken_as_resolved": "57%"}, "Tauc gap": {"bar": "missed, with an error in a change of 23%, against a bar of 9% and 39% for predicting no change", "least_change_taken_as_resolved": "26%"}, "mean bond length": {"bar": "missed, with an error in a change of 2.7% among films, against a bar of 2% and 22% for predicting no change", "least_change_taken_as_resolved": "4%"}, "mean coordination number": {"bar": "missed, with an error in a change of 13% (15% among films), against a bar of 10% and 69% for predicting no change", "least_change_taken_as_resolved": "17%"}}}, "density_g_per_cm3": {"mean": 3.186, "standard_error": 0.03, "cells": 6}, "youngs_modulus_gpa": {"mean": 70.564, "standard_error": 3.332, "cells": 6}, "refractive_index": {"mean": 1.659, "standard_error": 0.004, "cells": 4}, "static_dielectric_constant": {"mean": 8.286, "standard_error": 0.261, "cells": 4}, "tauc_gap_ev": {"mean": 5.44, "standard_error": 0.078, "cells": 4}, "mean_coordination": {"mean": 4.709, "standard_error": 0.038, "cells": 6}, "mean_bond_length_angstrom": {"mean": 2.041, "standard_error": 0.01, "cells": 6}, "formation_energy_ev_per_atom": {"mean": -2.806, "standard_error": 0.005, "cells": 6}, "reuss_lower_bound_on_youngs_modulus_gpa": 55.224, "neighbours": {"Al": {"N": {"number": 0.788, "median_distance_angstrom": 1.885}, "O": {"number": 3.364, "median_distance_angstrom": 1.768}}, "Ba": {"N": {"number": 0.743, "median_distance_angstrom": 2.913}, "O": {"number": 6.6, "median_distance_angstrom": 2.863}}, "Ca": {"N": {"number": 1.095, "median_distance_angstrom": 2.448}, "O": {"number": 4.952, "median_distance_angstrom": 2.428}}, "N": {"Al": {"number": 0.473, "median_distance_angstrom": 1.885}, "Ba": {"number": 0.473, "median_distance_angstrom": 2.913}, "Ca": {"number": 0.418, "median_distance_angstrom": 2.448}, "Si": {"number": 2.127, "median_distance_angstrom": 1.711}}, "O": {"Al": {"number": 0.355, "median_distance_angstrom": 1.768}, "Ba": {"number": 0.738, "median_distance_angstrom": 2.863}, "Ca": {"number": 0.332, "median_distance_angstrom": 2.428}, "Si": {"number": 1.482, "median_distance_angstrom": 1.633}}, "Si": {"N": {"number": 0.807, "median_distance_angstrom": 1.711}, "O": {"number": 3.2, "median_distance_angstrom": 1.633}}}, "spectrum": {"note": "Near and below the gap it includes the defect states that so fast a quench leaves.", "photon_energy_ev": [4.4, 4.9, 5.4, 5.9, 6.4, 6.9, 7.4, 7.9, 8.4], "epsilon_2": [0.007, 0.011, 0.047, 0.1, 0.253, 0.414, 0.731, 1.084, 1.457]}, "notes_on_the_results": {"remarks": ["HSE06's highest filled and lowest empty levels at Γ, which may be a defect's, lie 3.69, 4.75, 4.95, 4.39 eV apart in the cells. It puts the six levels on each side of the gap 0.98 eV further apart, on average, than r²SCAN does.", "Tauc's line is fitted to the cells' mean r²SCAN spectrum of independent electrons, raised by that much, where α is 30,000 to 200,000 cm⁻¹. α first reaches 10,000 cm⁻¹ at 5.75 eV and 100,000 cm⁻¹ at 7.15 eV.", "The cells' own indices are 1.653, 1.658, 1.670, 1.655, and those cells' mean density is 3.209 g/cm³."]}, "run_times": ["melt and quench on the learned potential PET-MAD-S 1.6 (with VASP's single points, to correct its pressure), 6 runs (98 to 103 atoms): 5,642 to 15,181 s each on 4 vCPUs (AMD EPYC).", "r²SCAN+rVV10 relaxation in VASP, 6 runs (98 to 103 atoms): 361 to 801 s each on 16 vCPUs (AMD EPYC, Intel Xeon).", "r²SCAN response to a field in VASP, 4 runs (98 to 103 atoms): 1,227 to 2,889 s each on 16 vCPUs (AMD EPYC, Intel Xeon).", "r²SCAN+rVV10 force constants in VASP, 4 runs (98 to 103 atoms): 441 to 622 s each on 16 vCPUs (AMD EPYC, Intel Xeon).", "r²SCAN+rVV10 elastic constants in VASP, 6 runs (98 to 103 atoms): 432 to 866 s each on 16 vCPUs (AMD EPYC, Intel Xeon).", "HSE06 levels in VASP, 4 runs (98 to 103 atoms): 176 to 404 s each on 16 vCPUs (AMD EPYC, Intel Xeon).", "r²SCAN optical spectrum in VASP, 4 runs (98 to 103 atoms): 398 to 650 s each on 16 vCPUs (AMD EPYC, Intel Xeon)."]}